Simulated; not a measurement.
{"formula": "TiV2W", "space_group": "P4/mmm", "property": "plasma frequency and Fermi velocity", "method": {"name": "r²SCAN", "program": "The DFT code and BoltzTraP2 26.3.1", "known_error": "In our tests on 28 metals, its plasma frequencies missed the measured ones by 13% in the median and were mostly too high, most of all in the magnets Fe and FeSn, at 1.7 and 2.6 times the measured."}, "notes": ["BoltzTraP2 interpolated the bands from 315 irreducible k-points. The sums over the Fermi surface are at 300 K, without spin–orbit coupling. The plasma frequency is Drude's, unscreened. All electrons are taken to have one mean free path λ, which isn't calculated. Correlations that make electrons heavier are left out.", "These are the figures of the magnetic order that is given, and can change much with that order.", "The remaining notes are on the crystal's structure and ground state.", "r²SCAN can give a metal moments that are too large, or that the real one lacks, and can choose the wrong order."], "caution": "The crystal's structure or ground state is in some doubt; see the notes after the results.", "structure": {"cell": {"a": 4.368, "c": 3.122}, "sites": [["Ti", "1a", 0, 0, 0], ["V", "2e", 0, 0.5, 0.5], ["W", "1c", 0.5, 0.5, 0]], "relaxed_in": "r²SCAN", "starting_structure": "a calculated one from the Alexandria database"}, "values": {"plasma_frequency_eV": 5.82, "rms_fermi_velocity_1e5_m_per_s": 4.9, "resistivity_times_mean_free_path_1e-16_ohm_m2": 7.63, "lowest_plasma_frequency_eV": 5.71, "highest_plasma_frequency_eV": 6.03, "resistivity_times_mean_free_path_along_best_axis_1e-16_ohm_m2": 7.01, "resistivity_times_mean_free_path_along_worst_axis_1e-16_ohm_m2": 7.98, "spin_polarisation_of_current_percent": 1}, "ground_state": {"method": "r²SCAN", "program": "dft", "energy_above_hull_meV_per_atom": 46, "magnetic_order": "ferromagnetic", "kind_of_order_is_decided_in_this_method": false}, "notes_on_the_results": {"notes": ["The plasma frequency is 5.71 eV in the ab plane and 6.03 along c, with a root mean square of 5.82.", "The resistivity times λ is 7.98 × 10⁻¹⁶ Ω m² in the ab plane and 7.01 along c, with a harmonic mean of 7.63.", "The mean plasma frequency is 4.14 eV for the majority spin and 4.09 eV for the minority spin, which add in squares. In these sums the two spins have 0.31 and 0.49 states per eV and atom, with root-mean-square velocities of 5.61 and 4.39 × 10⁵ m/s. With one relaxation time, the current's spin polarisation is 1%, in favour of the majority spin.", "The remaining notes are on the crystal's structure and ground state.", "Another structure of this formula, one built by analogy with a form of TiWMn₂, in space group Fm-3m, lies 21 meV per atom below the crystal.", "The magnetic order is undecided, since the lowest states are too close to rank with confidence."]}, "run_times": {"this_property": ["r²SCAN single point with band energies, 3 runs (4 atoms, 4,032 k-points, spin-polarised): from 14 s (bands at 135 k-points) to 19 s (bands at 315 k-points) on 16 vCPUs (Intel Xeon), summing to 49 s.", "BoltzTraP2, band interpolation and Boltzmann transport, 2 runs (4 atoms, 14 bands): 13 s (315 irreducible k-points) and 14 s (135 irreducible k-points) on 4 vCPUs (Intel Xeon).", "Together these used 15 vCPU-minutes."]}}